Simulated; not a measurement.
{"guest": "Sn", "face": "TiN(100)", "about": "Sn in place of N, from the face inwards. That bears on whether it gathers at the face of a growing film of TiN, or is buried in it.", "method": "Plane-wave PAW DFT in VASP 6.6.1, with its usual datasets at 450 eV. rev-vdW-DF2 made the structures, from the proposals of the learned potential PET-MAD. RPBE, BEEF-vdW and r²SCAN+rVV10 are single points on those, with all lengths scaled to each one's own lattice. The face is an ideal one, in a small cell with no other defect, and energies are electronic unless they say otherwise. The slab is Ti48N48, 10.6 Å thick with its lowest 32 atoms held, in a cell of 0.72 nm² by 24.1 Å. Its k-mesh is 3×3 for structures and 4×4 shifted for energies, which are extrapolated from a Gaussian smearing of 0.2 eV, and have a dipole correction. The slab's runs have no spin, and each state was tested for a magnet from one start in rev-vdW-DF2. Against rev-vdW-DF2's, lengths are +1.1% in RPBE, +0.6% in BEEF-vdW, +0.0% in r²SCAN+rVV10. The guest is counted from solid α-Sn, and the atom that it replaces from NH3 less 3/2 H2, in the gas, which needn't be in equilibrium with this compound.", "search": "One N atom was replaced in each of 3 of its planes. At each site, PET-MAD relaxed 32 starts up to 1.5 Å off the site, and DFT the lowest one or two that stayed within 2.4 Å of it and left the other atoms on theirs. Any structure in which whole planes of the film had slid was set aside, even if lower, since these values are for the unfaulted film. The guest may be lower between the atoms, on top of the face, or where a neighbour has filled the site, none of which is sought here, and nor is any barrier.", "known_errors": ["Our check against measurements, mostly quoted ones, had only lone atoms in pure metals, with no halogen and only two on a lattice site. It added the interstitials' zero-point energies. For the deepest H's energy against the enthalpy of solution in the bulk, in 14 cases (H), rev-vdW-DF2 was off by a mean 0.11 eV (24% of their mean size), and by 21% in the changes between them, which met our mark. The first figure is 42% in RPBE, 52% in BEEF-vdW and 23% in r²SCAN+rVV10. For the face's state against the deepest, beside the enthalpy of segregation, in 15 cases (C, S, Si and H), rev-vdW-DF2 was off by a mean 0.29 eV (23% of their mean size), and by 56% in the changes between them, which missed our mark. The first figure is 25% in RPBE, 25% in BEEF-vdW and 30% in r²SCAN+rVV10. Those on a lattice site were off by 0.70 eV (50%) and 0.75 eV (79%), against measurements that we had marked beforehand as weak.", "In random samples, the differences between a case's states and tops moved by a mean 0.01 eV (1% of their mean size) and at most 0.10 eV, in 174 cases, with two more k-points each way in rev-vdW-DF2. Lone atoms' formation energies then moved by a mean 0.01 eV (1% of their mean size) and at most 0.14 eV, in 171 cases. The Bader charges' grid wasn't tested.", "Our DFT code, a second code with its own datasets, differed on the energies between states and tops by a mean 0.02 eV (1% of their mean size) and at most 0.14 eV, in 122 cases, and in r²SCAN+rVV10 by a mean 0.02 eV (1% of their mean size) and at most 0.15 eV, in 122 cases. It didn't repeat the formation energies.", "On lattice sites, a larger slab moved those differences in rev-vdW-DF2 by a mean 0.11 eV (13% of their mean size) and at most 0.53 eV, in 18 cases, and the formation energies by a mean 0.09 eV (5% of their mean size) and at most 0.59 eV, in 20 cases.", "Between the atoms, a larger slab moved those differences in rev-vdW-DF2 by a mean 0.08 eV (4% of their mean size) and at most 0.37 eV, in 9 cases, and the formation energies by a mean 0.05 eV (4% of their mean size) and at most 0.20 eV, in 9 cases.", "With three times the starts, on the same potential, 1 of 119 states and 1 of 15 tops were new or over 0.05 eV lower."], "sites": [{"site_under_the_outermost_atoms_Å": 0.0, "the_guest_lies": "beside or over the vacancy, rather than in it", "formation_energy_eV": {"rev-vdW-DF2": 1.8, "RPBE": 1.27, "BEEF-vdW": 1.61, "r²SCAN+rVV10": 1.79, "range": "0.53 eV, 33% of their mean size", "signs": "agree"}, "energy_over_that_at_4.3_Å_eV": {"rev-vdW-DF2": -9.07, "RPBE": -8.87, "BEEF-vdW": -9.09, "r²SCAN+rVV10": -9.63, "range": "0.76 eV, 8% of their mean size", "signs": "agree"}, "in_rev-vdW-DF2": {"move_off_the_site_Å": 1.66, "height_over_the_clean_face's_outermost_atoms_Å": 1.66, "nearest_neighbours_Å": {"Ti": [2.84, 2.84, 2.84, 2.84], "N": [3.46, 3.46, 3.46, 3.46]}, "bader_charge_e": -0.84, "largest_move_of_a_film_atom_Å": 0.15, "it_and_its_neighbours_Å": "Sn 0.00 0.00 1.66; Ti 0.00 2.24 -0.09; Ti 2.24 0.00 -0.09; Ti -2.24 0.00 -0.09; Ti 0.00 -2.24 -0.09; N 2.13 2.13 -0.04; N -2.13 2.13 -0.04; N -2.13 -2.13 -0.04; N 2.13 -2.13 -0.04"}}, {"site_under_the_outermost_atoms_Å": 2.1, "outcome": "No minimum was found with the guest on that site. DFT's starts ended 3 with one of the film's atoms moved by over 1.5 Å."}, {"site_under_the_outermost_atoms_Å": 4.3, "the_guest_lies": "in the site", "formation_energy_eV": {"rev-vdW-DF2": 10.87, "RPBE": 10.14, "BEEF-vdW": 10.7, "r²SCAN+rVV10": 11.42, "range": "1.28 eV, 12% of their mean size", "signs": "agree"}, "in_rev-vdW-DF2": {"move_off_the_site_Å": 0.1, "height_over_the_clean_face's_outermost_atoms_Å": -4.2, "nearest_neighbours_Å": {"Ti": [2.37, 2.37, 2.37, 2.37, 2.39, 2.43]}, "bader_charge_e": -0.62, "largest_move_of_a_film_atom_Å": 0.43, "it_and_its_neighbours_Å": "Sn 0.00 0.00 -4.20; Ti 0.00 2.36 -4.11; Ti 2.36 0.00 -4.11; Ti -2.36 0.00 -4.11; Ti 0.00 -2.36 -4.11; Ti 0.00 0.00 -6.59; Ti 0.00 0.00 -1.77"}}], "run_times": ["rev-vdW-DF2 single points on a crystal at several volumes in VASP, 2 runs (2 atoms): 444 to 486 s each on 16 vCPUs (AMD EPYC).", "RPBE single points on a crystal at several volumes in VASP, 2 runs (2 atoms): 38 to 39 s each on 16 vCPUs (AMD EPYC, Intel Xeon).", "BEEF-vdW single points on a crystal at several volumes in VASP, 2 runs (2 atoms): 399 to 406 s each on 16 vCPUs (AMD EPYC, Intel Xeon).", "r²SCAN+rVV10 single points on a crystal at several volumes in VASP, 2 runs (2 atoms): 128 to 303 s each on 16 vCPUs (AMD EPYC).", "a search with the learned potential PET-MAD, 4 runs (96 atoms): 50 to 109 s each on 16 vCPUs (AMD EPYC, Intel Xeon).", "rev-vdW-DF2 relaxation of a slab in VASP, with the learned potential PET-MAD choosing the steps, 7 runs (96 atoms): 2,217 to 13,856 s each on 16 vCPUs (AMD EPYC, Intel Xeon).", "rev-vdW-DF2 single point on a slab in VASP, with Bader's charges by critic2, 3 runs (96 atoms): 1,274 to 6,225 s each on 16 vCPUs (AMD EPYC).", "RPBE, BEEF-vdW and r²SCAN+rVV10 single points on a slab in VASP, 3 runs (96 atoms): 6,830 to 12,035 s each on 16 vCPUs (AMD EPYC, Intel Xeon).", "rev-vdW-DF2 test for spin in VASP, 3 runs (96 atoms): 16,100 to 16,523 s each on 16 vCPUs (AMD EPYC, Intel Xeon).", "rev-vdW-DF2 relaxation of a molecule, and its single points in four functionals, in VASP, 2 runs (2 to 4 atoms): 132 to 197 s each on 16 vCPUs (AMD EPYC, Intel Xeon)."]}